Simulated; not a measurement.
{"formula": "Sc2Co12As7", "space_group": "P-6", "property": "plasma frequency and Fermi velocity", "method": {"name": "r²SCAN", "program": "The DFT code and BoltzTraP2 26.3.1", "known_error": "In our tests on 28 metals, its plasma frequencies missed the measured ones by 13% in the median and were mostly too high, most of all in the magnets Fe and FeSn, at 1.7 and 2.6 times the measured."}, "notes": ["BoltzTraP2 interpolated the bands from 234 irreducible k-points. The sums over the Fermi surface are at 300 K, without spin–orbit coupling. The plasma frequency is Drude's, unscreened. All electrons are taken to have one mean free path λ, which isn't calculated. Correlations that make electrons heavier are left out.", "These are the figures of the magnetic order that is given, and can change much with that order.", "The remaining notes are on the crystal's structure and ground state.", "r²SCAN puts the magnetic metals Cr, Fe and Co too low in energy beside many of their compounds, so one that has been made can seem unstable, most of all where that element is among its competing phases.", "r²SCAN can give a metal moments that are too large, or that the real one lacks, and can choose the wrong order."], "structure": {"cell": {"a": 9.167, "c": 3.703}, "sites": [["Sc", "1a", 0, 0, 0], ["Sc", "1d", "1/3", "2/3", 0.5], ["Co", "3j", 0.0957, 0.3909, 0], ["Co", "3j", 0.3869, 0.211, 0], ["Co", "3k", 0.0501, 0.7647, 0.5], ["Co", "3k", 0.5481, 0.1203, 0.5], ["As", "1e", "2/3", "1/3", 0], ["As", "3j", 0.0829, 0.6303, 0], ["As", "3k", 0.2535, 0.0414, 0.5]], "relaxed_in": "r²SCAN", "starting_structure": "a calculated one from the Open Quantum Materials Database"}, "values": {"plasma_frequency_eV": 1.47, "rms_fermi_velocity_1e5_m_per_s": 1.67, "resistivity_times_mean_free_path_1e-16_ohm_m2": 42.6, "lowest_plasma_frequency_eV": 1.39, "highest_plasma_frequency_eV": 1.61, "resistivity_times_mean_free_path_along_best_axis_1e-16_ohm_m2": 34.4, "resistivity_times_mean_free_path_along_worst_axis_1e-16_ohm_m2": 48.4, "spin_polarisation_of_current_percent": 62}, "ground_state": {"method": "r²SCAN", "program": "dft", "energy_above_hull_meV_per_atom": 48, "magnetic_order": "ferromagnetic"}, "notes_on_the_results": {"notes": ["The plasma frequency is 1.39 eV in the ab plane and 1.61 along c, with a root mean square of 1.47.", "The resistivity times λ is 48.4 × 10⁻¹⁶ Ω m² in the ab plane and 34.4 along c, with a harmonic mean of 42.6.", "The mean plasma frequency is 1.32 eV for the majority spin and 0.64 eV for the minority spin, which add in squares. In these sums the two spins have 0.33 and 0.05 states per eV and atom, with root-mean-square velocities of 1.61 and 2.10 × 10⁵ m/s. With one relaxation time, the current's spin polarisation is 62%, in favour of the majority spin."]}, "run_times": {"this_property": ["r²SCAN single point with band energies, 7 runs (21 atoms, 468 k-points, spin-polarised): from 86 s (bands at 160 k-points) to 4.5 min (bands at 234 k-points) on 16 vCPUs, summing to 18 min.", "BoltzTraP2, band interpolation and Boltzmann transport, 3 runs (21 atoms, 18 bands): from 5 s (35 irreducible k-points) to 5 s (234 irreducible k-points) on 4 vCPUs (AMD EPYC), summing to 15 s.", "Together these used 4.7 vCPU-hours."]}}